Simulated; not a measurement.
{"material": "amorphous Co₇₆Si₁₃Sc₁₁", "nominal_atomic_percent": {"Co": 76.0, "Sc": 11.0, "Si": 13.0}, "how_its_cells_were_made": "The learned potential PET-OMat-S 1.0 cooled 4 melts of about 100 atoms (starting temperature 1800 to 2100 K) at 20 to 65 K/ps, with its pressure corrected to DFT's, to 45% of their starting temperature, and then to 300 K in a few ps. VASP, in r²SCAN at one k-point, with collinear spin from a ferromagnetic start, then relaxed each glass's atoms and volume at 0 K. So fast a quench leaves more disorder than a real glass has, and the composition may really crystallise or unmix.", "cell": "Number 3 of 4. One cell's values scatter about the glass's.", "atoms_in_the_cell": {"Co": 75, "Sc": 11, "Si": 13}, "structure": {"method": "A learned potential's quench, relaxed in r²SCAN by VASP.", "cubic_cell_side_angstrom": 10.629, "positions_angstrom": {"Co": [[5.02, 10.26, 1.82], [7.71, 2.09, 4.91], [6.46, 8.99, 0.2], [0.91, 8.45, 6.95], [1.34, 6.87, 8.92], [2.98, 4.08, 5.91], [3.35, 10.43, 3.56], [2.8, 2.17, 7.22], [7.66, 1.39, 2.61], [7.18, 3.4, 1.04], [4.88, 7.67, 6.5], [6.75, 4.44, 4.94], [5.28, 0.5, 10.05], [9.75, 0.64, 3.3], [2.62, 1.6, 5.06], [9.55, 3.97, 7.62], [4.32, 3.89, 1.53], [6.01, 2.83, 3.28], [9.07, 4.37, 5.48], [1.74, 10.62, 6.99], [7.49, 9.0, 7.79], [2.2, 6.58, 6.59], [3.87, 6.04, 8.06], [0.74, 5.02, 5.17], [8.81, 0.03, 5.45], [5.44, 1.85, 1.26], [4.64, 8.43, 3.71], [9.33, 8.35, 5.91], [1.89, 7.38, 0.8], [7.85, 4.75, 9.49], [8.4, 2.58, 9.44], [0.83, 0.57, 1.15], [0.45, 1.69, 7.97], [5.52, 7.87, 8.95], [3.8, 2.11, 3.06], [7.83, 7.17, 9.71], [10.52, 3.55, 9.79], [6.08, 2.77, 9.75], [4.42, 7.96, 1.14], [0.62, 5.32, 0.42], [7.13, 9.79, 2.69], [3.74, 2.78, 10.03], [7.45, 0.89, 0.33], [7.26, 0.57, 8.66], [4.96, 1.56, 7.93], [5.73, 6.49, 4.44], [8.84, 1.57, 7.23], [3.18, 1.01, 0.91], [9.93, 10.17, 7.49], [9.84, 0.88, 9.76], [1.9, 3.22, 1.3], [4.09, 10.57, 6.01], [0.72, 7.32, 4.65], [1.52, 1.92, 9.96], [3.12, 6.19, 4.53], [0.11, 6.81, 2.42], [10.57, 4.48, 3.01], [9.64, 7.93, 8.29], [10.2, 7.59, 0.09], [3.11, 0.51, 8.81], [4.28, 6.15, 2.37], [6.58, 0.67, 6.37], [3.15, 8.7, 7.86], [2.13, 3.71, 3.78], [8.49, 8.24, 1.53], [0.31, 9.04, 2.04], [3.78, 9.5, 10.22], [8.63, 9.46, 9.82], [2.92, 8.58, 5.39], [4.9, 2.51, 5.59], [6.43, 5.09, 2.55], [4.36, 3.84, 8.07], [2.39, 7.93, 3.09], [2.88, 5.08, 10.53], [2.08, 5.47, 2.31]], "Sc": [[9.81, 2.56, 1.34], [6.89, 3.31, 7.28], [6.78, 8.93, 5.17], [8.64, 5.6, 1.15], [1.03, 9.49, 9.63], [8.57, 6.43, 4.11], [0.06, 2.35, 5.36], [0.96, 10.02, 4.62], [7.44, 6.4, 7.15], [5.58, 5.57, 10.4], [1.56, 4.35, 8.08]], "Si": [[9.28, 10.41, 1.2], [1.37, 1.64, 3.03], [4.97, 5.26, 6.23], [4.46, 4.35, 3.95], [9.83, 5.8, 9.17], [5.28, 9.84, 7.86], [8.29, 3.74, 3.26], [9.27, 8.99, 3.67], [10.29, 6.29, 6.71], [2.54, 9.55, 1.53], [5.57, 0.64, 4.09], [6.42, 7.41, 2.29], [3.41, 7.31, 9.78]]}}, "density": {"method": "The volume that VASP's r²SCAN gave after the learned potential's quench.", "known_error": "Against 31 measured amorphous metals it was 3% high on average, and its root-mean-square error in a change was 9%.", "g_per_cm3": 7.3}}